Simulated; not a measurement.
{"formula": "CaSbF6", "space_group": "R-3", "property": "Mössbauer parameters", "of": {"nucleus": "121Sb"}, "method": {"name": "r²SCAN", "program": "dft", "known_error": "In our tests its isomer shifts missed 16 measured ones by 0.5 mm/s on average, and its quadrupole couplings missed 83 measured ones of various elements, three of them Sb's, by 10% in the median."}, "notes": ["The parameters are for atoms at rest. Velocities are for the γ ray of 37.13 keV. The coupling is eQVzz, for the ground level's tabulated quadrupole moment Q of −543 mb (Stone, IAEA, INDC(NDS)-0833, 2021).", "The hyperfine field rests on the calculated magnetic order, leaves out its orbital and dipolar parts, and isn't given as a value. At Sb in Pd₂MnSb it was 15% too large (Phys. Rev. C 13, OSTI 7362589).", "The isomer shift is against InSb, from the density at the nucleus by a straight line that is fitted to the measured shifts of 16 sites. In our tests that line put InSb itself at +0.47 mm/s, and not at zero. How well it ranks similar crystals hasn't been tested.", "Spin–orbit coupling is left out, which can move the gradients at and beside Sb. In our tests it moved some heavy elements' by next to nothing, and Bi's in Bi₂Se₃ by over half.", "The gradients are those of the magnetic state, whose order, uneven filling of the orbitals or slight distortion can give a site a gradient or an asymmetry that the structure's symmetry forbids.", "The remaining notes are on the crystal's structure and ground state.", "r²SCAN can choose the wrong magnetic order, or give one to a crystal that really has none."], "caution": "The crystal's structure or ground state is in some doubt; see the notes after the results.", "structure": {"cell": {"a": 5.684, "c": 15.035}, "sites": [["Ca", "3a", 0, 0, 0], ["Sb", "3b", 0, 0, 0.5], ["F", "18f", 0.0186, 0.4059, 0.2453]], "relaxed_in": "r²SCAN", "starting_structure": "a calculated one from the Materials Project"}, "values": {"sites": {"Sb": {"isomer_shift_mm_per_s": -2.65, "quadrupole_coupling_mm_per_s": 0.3, "Vzz_1e21_V_per_m2": -0.69, "asymmetry": 0.01, "Vzz_axis": "along c", "contact_hyperfine_field_T": null}}}, "ground_state": {"method": "r²SCAN", "program": "dft", "energy_above_hull_meV_per_atom": 155, "magnetic_order": "antiferromagnetic"}, "notes_on_the_results": {"notes": ["At Sb the calculation gives a contact hyperfine field of size 989.9 T.", "By Löwdin's projections, Sb's valence shell holds 1.44 s and 1.36 p electrons, of which the p orbital along the axis of Vzz holds 0.46 electrons, and the two across it 0.45 each on average. These counts move charge from anions to cations, so they compare only between sites with like neighbours, and to about 0.03 electron. In our tests an imbalance of under 0.2 electron followed the gradient poorly. In a few test crystals an s electron was worth about −19 mm/s of shift, and a p electron +1.", "The remaining notes are on the crystal's structure and ground state.", "Where a spin is spread over several atoms, as here, the gap in r²SCAN was typically about half of HSE06's in our tests.", "By the formula's charges, its Sb has a partly filled s shell, so in the real crystal those ions may split into two valences, and have no moments. In our tests the lowest forms of BaBiO₃, SrBiO₃ and BiO₂ had two Bi sites and no moments."]}, "run_times": {"this_property": ["r²SCAN single point with electric field gradients (16 atoms, 200 k-points, spin-polarised): 47 s on 16 vCPUs (AMD EPYC).", "r²SCAN single point (16 atoms, 200 k-points, spin-polarised): 71 s on 16 vCPUs (AMD EPYC).", "Together these used 31 vCPU-minutes."]}}